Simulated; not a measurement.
{"formula": "Eu3AsBr3", "space_group": "Pm-3m", "property": "band gap", "method": {"name": "HSE06, without phonons or spin–orbit coupling", "program": "our DFT code", "known_error": "In our tests on three rock-salt chalcogenides of divalent europium, HSE06's gap was 1 to 1.5 eV narrower than the measured one, and we have no test on its other compounds."}, "notes": ["With divalent europium this gap depends on the code: VASP's is usually about 0.3 eV narrower than our DFT code's.", "HSE06 with spin–orbit coupling isn't set up here for magnets.", "The remaining notes are on the crystal's structure and ground state.", "r²SCAN can make the volume of a compound of divalent Eu 5% too small."], "caution": "The crystal's structure or ground state is in some doubt; see the notes after the results.", "values": {"band_gap_eV": 0.77, "gap_type": "direct", "valence_top_at": "Γ", "conduction_bottom_at": "Γ", "least_direct_gap_eV": 0.77, "band_gap_with_spin_orbit_eV": null}, "structure": {"cell": {"a": 6.079}, "sites": [["Eu", "3c", 0, 0.5, 0.5], ["As", "1b", 0.5, 0.5, 0.5], ["Br", "3d", 0.5, 0, 0]], "relaxed_in": "r²SCAN+rVV10", "starting_structure": "a calculated one, made by putting other elements into a structure from the Materials Project or the Crystallography Open Database and relaxing it with the learned potential PET-OMat"}, "ground_state": {"method": "r²SCAN+rVV10", "program": "our DFT code", "energy_above_hull_meV_per_atom": 4, "band_gap_eV": 0.0, "magnetic_order": "ferromagnetic"}, "notes_on_the_results": {"notes": ["Both edges belong to the majority spin.", "The structure was relaxed as a metal's, since r²SCAN+rVV10 leaves it no gap.", "The remaining notes are on the crystal's structure and ground state.", "r²SCAN puts europium's filled 4f states too high, which often closes a gap, and then makes its magnetic order unreliable. In that functional the crystal's electrons nearly fill whole bands, so the real one may well be a semiconductor.", "r²SCAN+rVV10 can choose the wrong magnetic order in a metal."]}, "run_times": {"this_property": ["Our DFT code, HSE06 single point with band energies, 2 runs (7 atoms, 5×5×5 k-mesh, spin-polarised): 42 s (bands at 5 k-points) and 69 s (bands at 3 k-points) on 16 vCPUs (Intel Xeon).", "Our DFT code, HSE06 single point with band energies (7 atoms, 5×5×5 k-mesh, bands at 5 k-points, spin-polarised): 23 s on 32 vCPUs (Intel Xeon).", "Our DFT code, PBEsol+U single point, 2 runs (7 atoms, 3×3×3 k-mesh, spin-polarised): 4 to 5 s each on 4 vCPUs (Intel Xeon).", "Our DFT code, PBEsol+U search for the lowest filling of the orbitals (7 atoms, 3×3×3 k-mesh, spin-polarised, light settings): 15 s on 4 vCPUs (Intel Xeon).", "Together these used 43 vCPU-minutes."]}}